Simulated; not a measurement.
{"formula": "In4Sb3As", "space_group": "P-43m", "property": "shifts of the vibrations at Γ with pressure", "method": {"name": "harmonic modes at Γ, from force constants by displacements in r²SCAN+rVV10, in cells with 2% less and more volume, with the shape and atoms relaxed", "program": "The DFT code, with our own scripts for the modes and their slopes", "known_error": "In our only test on a metal, Sb, the slope was nearly twice the measured one, while in 14 insulators without moments, half of 62 measured slopes, all under 10 cm⁻¹ per GPa, were met within 0.4."}, "notes": ["A Grüneisen parameter is −d ln ν/d ln V, and a slope is that times the frequency over the bulk modulus, both at zero pressure and 0 K.", "Under 50 cm⁻¹ neither a Grüneisen parameter nor a slope counts as a value, since a small error in the forces can change them much.", "In our tests, two codes' Grüneisen parameters differed by up to 0.15 for lines above 170 cm⁻¹, and mostly by up to 0.4 for those from 90 to 150, and none under 90 was compared. For a line near 90 cm⁻¹ that pressure softens fast, they were −5.9 and −4.4.", "The k-points can move a metal's low modes far: in our tests a denser mesh raised one by half in one metal, and made a large imaginary one real in another.", "The values leave out spin–orbit coupling."], "caution": "Some of these results are doubtful; see the notes after them.", "values": {"highest_mode_slope_cm-1_per_GPa": 6.5, "highest_mode_gruneisen_parameter": 1.63, "least_gruneisen_parameter_of_modes_from_50_cm-1": 1.1, "modes": [{"frequency_cm-1": 41, "symmetry": "T2", "allowed_in": "Raman and infrared", "gruneisen_parameter": null, "slope_cm-1_per_GPa": null, "kinetic_energy_and_motion": "In 62%, Sb 24%"}, {"frequency_cm-1": 41, "symmetry": "T1", "allowed_in": "neither Raman nor infrared", "gruneisen_parameter": null, "slope_cm-1_per_GPa": null, "kinetic_energy_and_motion": "In 57%, Sb 43%"}, {"frequency_cm-1": 153, "symmetry": "A1", "allowed_in": "Raman", "gruneisen_parameter": 1.2, "slope_cm-1_per_GPa": 3.9, "kinetic_energy_and_motion": "In 100%"}, {"frequency_cm-1": 154, "symmetry": "T2", "allowed_in": "Raman and infrared", "gruneisen_parameter": 1.3, "slope_cm-1_per_GPa": 4.2, "kinetic_energy_and_motion": "Sb 82%; stretches In–Sb"}, {"frequency_cm-1": 157, "symmetry": "E", "allowed_in": "Raman", "gruneisen_parameter": 1.1, "slope_cm-1_per_GPa": 3.4, "kinetic_energy_and_motion": "In 100%"}, {"frequency_cm-1": 177, "symmetry": "T1", "allowed_in": "neither Raman nor infrared", "gruneisen_parameter": 1.69, "slope_cm-1_per_GPa": 6.1, "kinetic_energy_and_motion": "Sb 57%, In 43%; stretches In–Sb"}, {"frequency_cm-1": 178, "symmetry": "T2", "allowed_in": "Raman and infrared", "gruneisen_parameter": 1.4, "slope_cm-1_per_GPa": 5.1, "kinetic_energy_and_motion": "Sb 50%, In 49%; stretches In–Sb"}, {"frequency_cm-1": 196, "symmetry": "T2", "allowed_in": "Raman and infrared", "gruneisen_parameter": 1.63, "slope_cm-1_per_GPa": 6.5, "kinetic_energy_and_motion": "As 67%, In 31%; stretches In–As"}], "bulk_modulus_GPa": 49}, "structure": {"cell": {"a": 6.413}, "sites": [["In", "4e", 0.2413, 0.2413, 0.2413], ["Sb", "3c", 0, 0.5, 0.5], ["As", "1a", 0, 0, 0]], "relaxed_in": "r²SCAN+rVV10", "starting_structure": "an ordered model of a disordered alloy, made by putting other elements into a structure from the Materials Project or the Crystallography Open Database and relaxing it with the learned potential PET-OMat"}, "ground_state": {"method": "r²SCAN+rVV10", "program": "dft", "energy_above_hull_meV_per_atom": 15, "magnetic_order": "none"}, "notes_on_the_results": {"notes": ["If it's really a metal, free electrons largely hide the infrared lines.", "A separate calculation of its harmonic spectrum, by frozen waves, found no imaginary mode at its own wavevectors.", "The remaining notes are on the crystal's structure and ground state.", "The ground state's bands, in r²SCAN+rVV10, touch or overlap only slightly, and that functional can close a real gap."]}, "run_times": {"this_property": ["r²SCAN+rVV10 relaxation in a fixed cell, 3 runs (8 atoms, 500 k-points): from 9 s (1 step) to 23 s (3 steps) on 16 vCPUs (AMD EPYC), summing to 50 s.", "r²SCAN+rVV10 finite-difference Γ-point phonons with their ground state, 3 runs (8 atoms, 500 k-points): 1.9 to 2.4 min each on 16 vCPUs (AMD EPYC), summing to 6.3 min.", "Together these used 1.9 vCPU-hours."]}}